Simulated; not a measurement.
{"formula": "K3La2NpS6", "space_group": "C2/m", "property": "Bader charges", "method": {"name": "r²SCAN+rVV10, with Bader's analysis of the density", "program": "our DFT code", "known_error": "In our tests on over 100 crystals, our DFT code's and VASP's mean charges of an element differed by 0.01 e in the median, and by about 0.3 e at most, in perchlorates, where our DFT code's match a calculation with all the electrons."}, "notes": ["A Bader charge is not an oxidation state: in a salt it's usually smaller, and in an alloy it also counts how the atoms share the space.", "Our own script averages the atoms' charges, and gives any maximum of the density on a bond between two like atoms of a non-metal or metalloid to those atoms.", "The values leave out spin–orbit coupling.", "The remaining notes are on the crystal's structure and ground state.", "A partly filled 5f shell has several states in r²SCAN, and a calculation can end in one that is up to 0.1 eV per atom above the lowest, with another gap and another ranking of the magnetic orders.", "The ground state's moments on neptunium are the spins alone, without the orbital moments that spin–orbit coupling brings. The real moments on neptunium, and their order, may be quite different, or they may vanish.", "r²SCAN puts the filled 5f levels of neptunium too high and the empty ones too low, so the real gap may be much wider than r²SCAN's.", "r²SCAN+rVV10 can choose the wrong magnetic order, or give one to a crystal that really has none."], "values": {"mean_charges_e": {"K": 0.81, "La": 1.91, "Np": 1.9, "S": -1.36}, "mean_basin_volumes_Å3": {"K": 21.3, "La": 21.4, "Np": 21.5, "S": 34.9}}, "structure": {"cell": {"a": 7.33, "b": 12.698, "c": 7.653, "beta": 108.62}, "sites": [["K", "2a", 0, 0, 0], ["K", "4g", 0, 0.3325, 0], ["La", "4h", 0, 0.1665, 0.5], ["Np", "2d", 0, 0.5, 0.5], ["S", "4i", 0.243, 0, 0.7104], ["S", "8j", 0.2338, 0.3364, 0.7105]], "relaxed_in": "r²SCAN+rVV10", "starting_structure": "a calculated one from the Alexandria database"}, "ground_state": {"method": "r²SCAN+rVV10", "program": "our DFT code", "energy_above_hull_meV_per_atom": null, "magnetic_order": "antiferromagnetic"}, "notes_on_the_results": {"notes": ["The remaining notes are on the crystal's structure and ground state.", "The spins lie 7.3 Å or more apart and hardly couple, so they would be paramagnetic at all but the lowest temperatures.", "The gap can differ in other magnetic orders that lie close in energy.", "The f electrons can settle in several states here, and a plain start needn't reach the lowest. So after a first relaxation and search of the magnetic orders, our DFT code searched for it, on coarse settings and with no symmetry imposed. The r²SCAN+rVV10 structure and order were then found again, starting from that search's orbitals. A lower state may still exist, as in a larger cell. The crystal isn't compared with competing phases, since their orbitals weren't searched in that way. The ground state wasn't run with spin–orbit coupling."]}, "run_times": {"this_property": ["Our DFT code, r²SCAN+rVV10 single point with Bader charges (24 atoms, 90 k-points, spin-polarised): 2.7 min on 16 vCPUs (Intel Xeon)."]}}